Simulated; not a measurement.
{"material": "WSi₂ on 3C-SiC(001)", "family": "contacts to silicon carbide", "design": {"semiconductor": "3C-SiC", "face": "(001)", "contact": "WSi2"}, "name": "WSi₂ on 3C-SiC(001)", "semiconductor": "3C-SiC", "semiconductor_face": "(001)", "contact": "WSi2", "contact_structure": "MoSi₂ type", "contact_space_group": "I4/mmm", "spin": "none, so any magnetic order is left out", "terminating_element": null, "segregated_element": null, "method": "Periodic cells of alternating semiconductor and contact, each with two interfaces and its own orientation of the contact, which takes the strain. The learned potential PET-MAD chose each cell's endings and arrangement. Our DFT code then relaxed all but the semiconductor's middle in r²SCAN (PAW, 480 eV). A barrier joins r²SCAN's Fermi level to the bulk's HSE06 band edges through the electrostatic potential in that middle, with spin–orbit coupling in the valence edge. It and the interface energy are means of the cell's two interfaces. The interface energy is against the bulk semiconductor and the strained contact, whose strain energy is the learned potential's, at the chemical potentials given, which are in the middle of any range that is left free, and against the pure element for any added atoms. That with no reservoir has each cell at the potentials that favour it least, of those that the two crystals allow. A relaxation has settled once its forces are under 0.12 eV/Å and the next step promises under 0.03 eV, or once they are under 0.35 eV/Å and two steps have gained under 0.03 eV.", "check_against_measurements": {"summary": "This method failed its comparison with measurements on such contacts. Against 8 published barriers of cleanly laid or reacted contacts on bare 6H-SiC, it was 0.39 eV off (root mean square), and 0.18 eV too high on average. Seven more, on oxygen-covered 3C-SiC, were 0.71 eV too low. Over all 15, the difference between two contacts was 0.51 eV off, which is worse than the 0.41 eV of predicting none, and had the right sign in only 12 of 23 pairs that differ by 0.2 eV or more. Most compounds, and interface energies, are unchecked. The calculated gaps are 0.11 to 0.14 eV under the measured ones in Hara's thesis (Kyoto University). So these values are this method's, and aren't known to be a real contact's.", "properties": {}}, "notes": ["with one cell, the barrier is that of the arrangement found, and another search could give a different one", "every interface is clean and at 0 K; the search lets the outer 3 to 4 Å of each crystal mix, which for a reactive metal can take up most or all of the contact, as that may be only 11 Å thick", "the search is short and can miss the lowest arrangement, and the barriers have no image lowering or band bending", "the k-mesh is shifted to leave out the zone's centre, so states at a band's very edge aren't sampled; a negative barrier means that the Fermi level lies in the band, and its size is rough", "VASP supplied the band edges' small steps from the k-mesh to the true extrema, and the spin–orbit shift"], "electron_barrier_eV": 0.66, "hole_barrier_eV": 1.56, "hse06_band_gap_eV": 2.22, "interface_energy_J_per_m2": 2.33, "interface_energy_with_no_reservoir_J_per_m2": 2.53, "values_are": "means over the cells", "cells_without_a_result": 0, "barrier_standard_error_eV": 0.27, "barrier_standard_error_is": "from the 0.27 eV by which such a contact's cells usually scatter", "chemical_potentials_against_the_elements_eV": {"Si": -0.23, "C": -0.48, "W": -0.47}, "cells": [{"contact_face": "(001)", "contact_strains_percent": [-4.1, -4.1], "area_angstrom2": 37.9, "formula": "C36Si72W16", "electron_barrier_eV": 0.66, "hole_barrier_eV": 1.56, "interface_energy_J_per_m2": 2.33, "k_mesh": [4, 4, 1], "largest_force_eV_per_angstrom": 0.108, "relaxation_settled": true, "thickest_mixed_layer_angstrom": 0.0, "contact_atoms": 48, "contact_atoms_over_3.6_angstrom_from_the_semiconductors": 40, "structure_from_the_learned_potential": {"lattice_angstrom": [[6.157, 0.0, 0.0], [0.0, 6.157, 0.0], [-3.071, 3.072, 38.783]], "species": ["Si", "Si", "Si", "Si", "W", "W", "W", "W", "Si", "Si", "Si", "Si", "Si", "Si", "Si", "Si", "C", "C", "C", "C", "Si", "Si", "Si", "Si", "C", "C", "C", "C", "Si", "Si", "Si", "Si", "C", "C", "C", "C", "Si", "Si", "Si", "Si", "C", "C", "C", "C", "Si", "Si", "Si", "Si", "C", "C", "C", "C", "Si", "Si", "Si", "Si", "C", "C", "C", "C", "Si", "Si", "Si", "Si", "C", "C", "C", "C", "Si", "Si", "Si", "Si", "C", "C", "C", "C", "Si", "Si", "Si", "Si", "C", "C", "C", "C", "Si", "Si", "Si", "Si", "Si", "Si", "Si", "Si", "W", "W", "W", "W", "Si", "Si", "Si", "Si", "Si", "Si", "Si", "Si", "W", "W", "W", "W", "Si", "Si", "Si", "Si", "Si", "Si", "Si", "Si", "W", "W", "W", "W", "Si", "Si", "Si", "Si"], "cartesian_positions_angstrom": [[4.621, 4.622, -15.283], [4.621, 1.543, -15.283], [1.536, 1.543, -15.282], [1.536, 4.622, -15.282], [3.077, 0.006, -14.02], [3.077, 3.084, -14.02], [-0.001, 0.006, -14.003], [-0.001, 3.084, -14.003], [4.582, 1.545, -12.598], [4.582, 4.624, -12.598], [1.576, 4.624, -12.597], [1.576, 1.546, -12.597], [4.969, 4.623, -10.288], [4.968, 1.544, -10.288], [1.185, 1.543, -10.287], [1.186, 4.622, -10.287], [4.623, 3.083, -9.265], [4.623, 6.161, -9.265], [1.532, 3.083, -9.266], [1.532, 6.162, -9.266], [3.077, 3.083, -8.208], [3.077, 6.162, -8.208], [0.0, 6.162, -8.137], [-0.0, 3.084, -8.137], [3.078, 1.544, -7.106], [3.078, 4.622, -7.106], [-0.001, 1.544, -7.063], [-0.002, 4.623, -7.062], [1.549, 1.542, -5.99], [4.607, 4.62, -5.989], [1.549, 4.621, -5.99], [4.607, 1.542, -5.989], [1.543, 0.003, -4.902], [1.543, 3.081, -4.902], [4.614, 0.002, -4.902], [4.614, 3.081, -4.902], [3.079, 3.079, -3.81], [3.079, 0.0, -3.81], [6.157, 3.079, -3.81], [6.157, 0.0, -3.81], [3.079, 4.618, -2.721], [3.079, 1.539, -2.721], [6.157, 4.618, -2.721], [6.157, 1.539, -2.721], [4.618, 1.539, -1.633], [4.618, 4.618, -1.633], [1.539, 1.539, -1.633], [1.539, 4.618, -1.633], [4.618, 3.079, -0.544], [4.618, 0.0, -0.544], [1.539, 3.079, -0.544], [1.539, 0.0, -0.544], [0.0, 0.0, 0.544], [0.0, 3.079, 0.544], [3.079, 0.0, 0.544], [3.079, 3.079, 0.544], [0.0, 1.539, 1.633], [0.0, 4.618, 1.633], [3.079, 1.539, 1.633], [3.079, 4.618, 1.633], [1.539, 4.618, 2.721], [1.539, 1.539, 2.721], [4.618, 4.618, 2.721], [4.618, 1.539, 2.721], [1.539, 0.0, 3.81], [1.539, 3.079, 3.81], [4.618, 0.0, 3.81], [4.618, 3.079, 3.81], [3.079, 3.082, 4.899], [3.079, -0.007, 4.899], [6.157, 3.072, 4.899], [6.158, 0.003, 4.899], [6.158, 4.616, 5.978], [3.079, 1.538, 5.978], [6.157, 1.538, 6.006], [3.08, 4.615, 6.007], [1.514, 4.615, 7.082], [4.592, 1.536, 7.083], [1.566, 1.535, 7.082], [4.646, 4.615, 7.081], [1.539, -0.004, 8.173], [4.618, 3.076, 8.172], [4.618, -0.004, 8.173], [1.539, 3.075, 8.172], [3.079, 5.798, 9.193], [6.157, 2.719, 9.193], [6.157, 0.349, 9.196], [3.078, 3.428, 9.195], [3.087, 0.03, 11.516], [0.008, 3.109, 11.516], [3.086, 3.041, 11.518], [0.008, 6.12, 11.518], [1.542, 1.538, 12.936], [4.62, 4.617, 12.936], [4.629, 1.539, 12.936], [1.55, 4.617, 12.936], [3.086, -0.001, 14.204], [0.007, 3.078, 14.204], [3.086, 3.075, 14.204], [0.007, 6.154, 14.204], [1.546, 4.617, 15.532], [1.545, 1.538, 15.532], [4.624, 4.617, 15.532], [4.624, 1.538, 15.532], [0.005, 0.0, 16.87], [0.005, 3.079, 16.87], [3.083, 0.0, 16.87], [3.083, 3.079, 16.87], [1.545, 4.617, 18.179], [1.545, 1.538, 18.179], [4.624, 4.617, 18.179], [4.624, 1.538, 18.179], [0.006, -0.001, 19.524], [0.006, 3.078, 19.524], [3.085, -0.001, 19.524], [3.085, 3.078, 19.524], [4.622, 1.539, 20.836], [4.622, 4.618, 20.836], [1.544, 1.539, 20.836], [1.544, 4.618, 20.836], [0.006, -0.001, 22.169], [0.006, 3.077, 22.169], [3.085, -0.001, 22.171], [3.085, 3.077, 22.171]]}, "structure_relaxed_in_r2scan": {"lattice_angstrom": [[6.157, 0.0, 0.0], [0.0, 6.157, 0.0], [-3.072, 3.074, 38.812]], "species": ["Si", "Si", "Si", "Si", "W", "W", "W", "W", "Si", "Si", "Si", "Si", "Si", "Si", "Si", "Si", "C", "C", "C", "C", "Si", "Si", "Si", "Si", "C", "C", "C", "C", "Si", "Si", "Si", "Si", "C", "C", "C", "C", "Si", "Si", "Si", "Si", "C", "C", "C", "C", "Si", "Si", "Si", "Si", "C", "C", "C", "C", "Si", "Si", "Si", "Si", "C", "C", "C", "C", "Si", "Si", "Si", "Si", "C", "C", "C", "C", "Si", "Si", "Si", "Si", "C", "C", "C", "C", "Si", "Si", "Si", "Si", "C", "C", "C", "C", "Si", "Si", "Si", "Si", "Si", "Si", "Si", "Si", "W", "W", "W", "W", "Si", "Si", "Si", "Si", "Si", "Si", "Si", "Si", "W", "W", "W", "W", "Si", "Si", "Si", "Si", "Si", "Si", "Si", "Si", "W", "W", "W", "W", "Si", "Si", "Si", "Si"], "cartesian_positions_angstrom": [[4.624, 4.622, -15.292], [4.624, 1.543, -15.292], [1.533, 1.543, -15.292], [1.533, 4.622, -15.292], [3.078, 0.004, -14.042], [3.078, 3.082, -14.043], [0.0, 0.004, -14.002], [0.0, 3.082, -14.002], [4.584, 1.543, -12.618], [4.584, 4.621, -12.618], [1.573, 4.621, -12.617], [1.573, 1.543, -12.617], [4.945, 4.62, -10.311], [4.945, 1.542, -10.311], [1.212, 1.542, -10.311], [1.212, 4.62, -10.311], [4.629, 3.081, -9.264], [4.629, 6.16, -9.264], [1.528, 3.081, -9.263], [1.528, 6.16, -9.263], [3.079, 3.081, -8.212], [3.079, 6.159, -8.212], [-0.0, 6.159, -8.137], [-0.0, 3.081, -8.137], [3.078, 1.541, -7.106], [3.078, 4.619, -7.105], [0.0, 1.541, -7.058], [0.0, 4.619, -7.058], [1.55, 1.54, -5.992], [4.607, 4.619, -5.991], [1.55, 4.619, -5.991], [4.607, 1.54, -5.992], [1.544, 0.001, -4.9], [1.544, 3.079, -4.9], [4.613, 0.001, -4.9], [4.613, 3.079, -4.9], [3.079, 3.079, -3.81], [3.079, 0.0, -3.81], [6.157, 3.079, -3.81], [6.157, 0.0, -3.81], [3.079, 4.618, -2.721], [3.079, 1.539, -2.721], [6.157, 4.618, -2.721], [6.157, 1.539, -2.721], [4.618, 1.539, -1.633], [4.618, 4.618, -1.633], [1.539, 1.539, -1.633], [1.539, 4.618, -1.633], [4.618, 3.079, -0.544], [4.618, 0.0, -0.544], [1.539, 3.079, -0.544], [1.539, 0.0, -0.544], [0.0, 0.0, 0.544], [0.0, 3.079, 0.544], [3.079, 0.0, 0.544], [3.079, 3.079, 0.544], [0.0, 1.539, 1.633], [0.0, 4.618, 1.633], [3.079, 1.539, 1.633], [3.079, 4.618, 1.633], [1.539, 4.618, 2.721], [1.539, 1.539, 2.721], [4.618, 4.618, 2.721], [4.618, 1.539, 2.721], [1.539, 0.0, 3.81], [1.539, 3.079, 3.81], [4.618, 0.0, 3.81], [4.618, 3.079, 3.81], [3.079, 3.083, 4.902], [3.079, -0.005, 4.902], [6.157, 3.073, 4.902], [6.157, 0.004, 4.902], [6.158, 4.617, 5.975], [3.079, 1.538, 5.975], [6.157, 1.539, 6.01], [3.079, 4.617, 6.011], [1.512, 4.617, 7.086], [4.59, 1.538, 7.087], [1.568, 1.538, 7.087], [4.646, 4.617, 7.086], [1.54, -0.001, 8.173], [4.619, 3.078, 8.173], [4.618, -0.001, 8.173], [1.54, 3.077, 8.173], [3.08, 5.826, 9.21], [6.158, 2.747, 9.21], [6.158, 0.329, 9.21], [3.08, 3.407, 9.21], [3.084, 0.039, 11.527], [0.006, 3.118, 11.527], [3.084, 3.038, 11.527], [0.005, 6.117, 11.527], [1.535, 1.538, 12.931], [4.614, 4.617, 12.931], [4.633, 1.538, 12.932], [1.554, 4.617, 12.932], [3.085, 0.005, 14.199], [0.006, 3.083, 14.199], [3.084, 3.072, 14.199], [0.006, 6.15, 14.199], [1.547, 4.617, 15.536], [1.543, 1.538, 15.536], [4.622, 4.617, 15.536], [4.626, 1.538, 15.536], [0.006, -0.002, 16.87], [0.006, 3.079, 16.87], [3.085, 0.0, 16.87], [3.085, 3.076, 16.87], [1.546, 4.617, 18.181], [1.545, 1.538, 18.181], [4.623, 4.617, 18.181], [4.624, 1.538, 18.181], [0.006, -0.001, 19.537], [0.006, 3.078, 19.537], [3.085, -0.001, 19.538], [3.085, 3.077, 19.538], [4.623, 1.538, 20.85], [4.623, 4.617, 20.85], [1.547, 1.538, 20.85], [1.547, 4.617, 20.85], [0.006, -0.001, 22.181], [0.006, 3.078, 22.181], [3.085, -0.001, 22.184], [3.085, 3.078, 22.184]]}}], "notes_on_the_results": {"notes": ["the search could add or remove atoms at the chemical potentials given, as if from a reservoir, and the interface energy includes what that gained; had the two crystals been their only source, with pure elements left over, the same cells would give 2.53 J/m², or less if those elements reacted in turn"]}, "run_times": ["structure search with the learned potential PET-MAD, 3 runs (112 to 155 atoms): 617 to 1,077 s each on 16 vCPUs (AMD EPYC).", "r²SCAN relaxation in our DFT code (124 atoms): 41 s on 16 vCPUs (AMD EPYC).", "r²SCAN single point in our DFT code (124 atoms): 223 s on 16 vCPUs (AMD EPYC)."]}